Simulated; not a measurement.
{"formula": "MgZnS2", "space_group": "Cm", "property": "refractive index and optical absorption", "method": {"name": "r²SCAN by independent particles, moved to HSE06's gap, without excitons, local fields, phonons or spin–orbit coupling", "program": "dft", "known_error": "In our tests on 54 crystals with direct gaps over 1.2 eV, it missed the refractive index measured below the gap by 3% on average, while Abbe numbers were about a quarter too high, and absorption near the edge was often only half the measured."}, "notes": ["The onsets share the error of HSE06's gap. In our tests on 150 semiconductors to which it gave 1 to 4 eV, HSE06 missed the measured gap by 0.3 eV on average, and was up to about 1 eV too narrow in ionic ones.", "The remaining notes are on the crystal's structure and ground state.", "The gap in r²SCAN is typically 20 to 30% too narrow, by our tests."], "structure": {"cell": {"a": 14.416, "b": 3.909, "c": 6.788, "beta": 117.96}, "sites": [["Mg", "2a", 0, 0, 0], ["Mg", "2a", 0.2449, 0, 0.9081], ["Zn", "2a", 0.494, 0, 0.4919], ["Zn", "2a", 0.7488, 0, 0.4172], ["S", "2a", 0.0535, 0, 0.7088], ["S", "2a", 0.3083, 0, 0.3136], ["S", "2a", 0.5636, 0, 0.2397], ["S", "2a", 0.8093, 0, 0.8012]], "relaxed_in": "r²SCAN", "starting_structure": "a calculated one from the Alexandria database"}, "values": {"refractive_index_at_long_wavelengths": 2.12, "electronic_permittivity": 4.49, "refractive_index_at_589_nm": 2.19, "refractive_index_at_589_nm_by_polarisation": {"at 13° from c": 2.18, "along b": 2.19, "at 15° from a": 2.2}, "birefringence_at_long_wavelengths": 0.022, "birefringence_at_589_nm": 0.027, "abbe_number": 22, "onset_of_direct_absorption_at_1_per_μm_eV": 3.86, "onset_above_band_gap_eV": 0.02, "onset_of_direct_absorption_at_10_per_μm_eV": 4.89, "direct_absorption_at_589_nm_per_μm": 0, "efficiency_of_an_ideal_solar_cell_0.5_μm_thick_by_direct_absorption_percent": 0.1}, "ground_state": {"method": "r²SCAN", "program": "dft", "energy_above_hull_meV_per_atom": 28, "magnetic_order": "none"}, "notes_on_the_results": {"notes": ["Every transition is moved up by 0.59 eV, which makes the least direct gap 3.84 eV, as in HSE06. That is also its band gap.", "The transition across r²SCAN's least direct gap, at Γ, is allowed: its Kane energy 2|p|²/m is 10.38 eV, as a mean over polarisations. That is summed over the 3 transitions within about 0.03 eV of the lowest.", "The polarisations' onsets lie close together: their spread, from where one reaches 1 per μm to where all do, is 0.03 eV.", "Up to 11 eV, the mean ε₂, smoothed by 0.1 eV, has peaks of 8.2 at 6.6 eV and 8.1 at 8.8 eV."]}, "run_times": {"this_property": ["HSE06 single point with band energies (8 atoms, 36 k-points, bands at 2 k-points): 12 s on 16 vCPUs (AMD EPYC).", "r²SCAN single point with independent-particle optics, 2 runs (8 atoms, 96 k-points): 14 s (1 k-point for the optics, 16 empty bands) and 7.3 min (33 empty bands, k·p interpolation between the k-points) on 4 vCPUs (AMD EPYC).", "Together these used 33 vCPU-minutes."]}}